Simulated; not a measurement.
{"molecule": "SbH2Me", "what": "The cross section and rate for the ionisation of dihydrido(methyl)antimony by electrons, with its polarisability, in the gas", "formula": "CH5Sb", "ligands": {"Me": "methyl"}, "about": "Each species is calculated as one molecule in vacuum, in its lowest form found. Molecules are chosen to fill series, and some have never been made.", "series": ["The ions of MH2Me, in the gas", "The ions of SbH2X, in the gas", "The ions of SbHₙMe, in the gas", "The ions of SbH₃₋ₙMeₙ, in the gas"], "method": {"structure": "The lowest form found of the neutral, a singlet, from starts that the learned potential OrbMol-v2 proposed. It was relaxed in ωB97X-D3(BJ), in PySCF.", "cross_section": "The binary-encounter-Bethe (BEB) model of Kim and Rudd (Phys. Rev. A 50, 3954), a formula with no fitted constant, on the binding and kinetic energies of Hartree–Fock orbitals from PySCF 2.15.1. Those are in def2-TZVP. The level with the largest share (94%) of the orbital that ωB97X-D3(BJ)'s ion lacks is moved to ωB97M-V's vertical ionisation energy, as is any that lies above that, and the others keep Hartree–Fock's energies, which are often too deep. The rates depend strongly on those levels, so they're rougher than the peak. It's the total over all the ions that a collision gives, but leaves out excitation followed by autoionisation. Orbitals of like energies are listed together. Atoms beyond Ne have that basis uncontracted, and SBKJC core potentials, after Huo and Kim (Chem. Phys. Lett. 319, 576). Ionisation from those cores is left out.", "on_G₀W₀'s_levels": "The same sum, on ωB97X-D3(BJ)'s orbitals in that basis, with their binding energies from PySCF's G₀W₀ (density-fitted, by analytic continuation), and with no level moved. Each estimates a band of the photoelectron spectrum, without spin–orbit coupling, though beyond about 20 eV a real band often breaks up into satellites. Levels that DFT puts deeper than 40 eV only keep DFT's energies, and are marked so. A level's make-up is Löwdin's, in the free atoms' orbitals.", "dipole_and_polarisability": "ωB97M-V without its VV10 term, in PySCF, with all electrons in x2c-TZVPPall and diffuse functions. The polarisability is the electronic part alone, from the dipole in small static fields."}, "checks_against_measurements": ["On 13 measured peak cross sections of main-group molecules (etchants, CO2 and halides of Si, Ga, Ge and Sn), BEB on Hartree–Fock's levels is off by a mean of 1.54 Å² (20.6%), and it misses the limits that were set beforehand (20% in values, 50% in their differences, and 85% of those with the right sign). Its mean signed error is -9.8%, and its largest is 3.71 Å². Its differences between related molecules are 38% off, and 10 of the 11 that are clearly not zero have the right sign. On those 13, BEB on G₀W₀'s levels is off by 22.7%, and misses the limits too. On 7 more (alcohols, oxides of nitrogen and C2H2), which are too few to judge, the two are off by 12.5% and 20.6%, or 16.1% and 19.5% with a rough value for SiMe4.", "The rates, and the cross sections away from the peak, aren't checked.", "On 240 measured photoelectron bands up to 20 eV, of 50 small closed-shell molecules with no metal (matched in order), G₀W₀ is off by a mean of 0.24 eV (1.6%) and at most 1.0 eV, which passes the limit of 3% that was set beforehand. On 58 measured first bands of closed shells, many with heavy atoms, G₀W₀ is off by a mean of 0.15 eV (1.3%) and at most 0.5 eV, which passes the limit of 3% that was set beforehand. Radicals' aren't checked.", "On 16 measured polarisabilities (of hydrides, halides, three metallocenes and OsO4), ωB97M-V is off by a mean of 0.31 Å³ (3.6%), which passes the limit of 6% that was set beforehand, as do its trends. It had no case like this one, so this counts as unchecked."], "vertical_ionisation_energy_eV": {"ωB97M-V": 9.2, "PBE0-D3(BJ)": 9.17, "r²SCAN-D4": 9.16, "B2GP-PLYP-D3(BJ)": 9.17, "CCSD(T)": 9.19}, "Hartree–Fock_orbitals_[binding_eV,kinetic_eV,electrons]": [[9.2, 13.0, 2, "moved to the ionisation energy"], [11.8, 20.2, 2], [12.3, 14.1, 2], [15.4, 24.8, 4], [19.5, 11.3, 2], [25.7, 30.7, 2], [305.5, 435.9, 2]], "BEB_cross_section_Å²": {"10 eV": 0.204, "12 eV": 0.74, "15 eV": 2.02, "20 eV": 4.13, "30 eV": 6.81, "50 eV": 8.47, "70 eV": 8.49, "100 eV": 7.88, "200 eV": 5.83, "500 eV": 3.24, "1000 eV": 1.92}, "its_peak": {"eV": 60, "Å²": 8.57}, "BEB_rate_coefficient_for_Maxwellian_electrons_m³_per_s": {"kT = 2 eV": {"value": 3.9e-16, "with_the_methods'_highest_and_lowest_ionisation_energies": [3.9e-16, 4e-16]}, "kT = 3 eV": {"value": 2.7e-15, "with_the_methods'_highest_and_lowest_ionisation_energies": [2.7e-15, 2.8e-15]}, "kT = 5 eV": {"value": 1.6e-14, "with_the_methods'_highest_and_lowest_ionisation_energies": [1.6e-14, 1.6e-14]}, "kT = 10 eV": {"value": 7.1e-14, "with_the_methods'_highest_and_lowest_ionisation_energies": [7.1e-14, 7.1e-14]}}, "on_G₀W₀'s_levels": {"G₀W₀_levels_[binding_eV,kinetic_eV,electrons,make-up]": [[9.3, 13.8, 2, "63% Sb 5p"], [11.4, 20.7, 2, "43% C 2p, 30% Sb 5p"], [11.9, 14.7, 2, "60% H 1s, 35% Sb 5p"], [14.5, 24.8, 4, "57% C 2p, 36% H 1s"], [17.9, 12.4, 2, "51% Sb 5s, 30% H 1s"], [22.6, 30.4, 2, "49% C 2s, 37% H 1s"], [279.5, 435.5, 2, "99% C 1s", "DFT's"]], "BEB_cross_section_Å²": {"10 eV": 0.172, "12 eV": 0.747, "15 eV": 2.15, "20 eV": 4.48, "30 eV": 7.35, "50 eV": 9.04, "70 eV": 9.03, "100 eV": 8.36, "200 eV": 6.17, "500 eV": 3.42, "1000 eV": 2.03}, "its_peak": {"eV": 58, "Å²": 9.13}, "BEB_rate_coefficient_for_Maxwellian_electrons_m³_per_s": {"kT = 2 eV": 4e-16, "kT = 3 eV": 2.9e-15, "kT = 5 eV": 1.7e-14, "kT = 10 eV": 7.6e-14}, "agreement": "Its first level, at 9.29 eV, is 1% above ωB97M-V's vertical ionisation energy without its spin–orbit shift. Its peak is 7% above that on Hartree–Fock's levels, and its rate at kT = 3 eV is 5% above theirs."}, "in_ωB97M-V": {"dipole_moment_D": 0.72, "mean_polarisability_Å³": 8.8}, "atoms_in_ωB97X-D3(BJ)_Å": "Sb 0.000 0.000 0.000; H 1.595 0.507 0.318; H 0.282 -0.012 -1.679; C 0.427 -2.090 0.269; H -0.412 -2.673 -0.114; H 1.337 -2.376 -0.254; H 0.538 -2.295 1.334", "run_times": ["ωB97X-D3(BJ) relaxations of a neutral species, with its vibrations, and its single points in four functionals and with spin–orbit coupling, and its ions at that structure, its Hartree–Fock orbitals and its dipole in small fields, in PySCF (7 atoms): 136 s on 4 vCPUs (Intel Xeon).", "ωB97X-D3(BJ) single points of a neutral and its cation, with the neutral's Hartree–Fock orbitals and G0W0 levels, in PySCF (7 atoms): 17 s on 4 vCPUs (AMD EPYC)."]}